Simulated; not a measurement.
{"formula": "C8H24Cl4N2Pd", "space_group": "P4_2/mnm", "property": "orbital make-up of the electronic states", "method": {"name": "r²SCAN+rVV10, with Löwdin's projections of the states", "program": "our DFT code", "known_error": "In our tests on 61 crystals, our DFT code and VASP agreed within 0.05 eV on a centre and 1 point on a share nine times in ten, but another choice of orbitals often changes a share by 10 to 60% of itself, and typically moves a centre by 0.1 eV, or by 0.3 for an early metal's d and 0.7 for a metal's p."}, "notes": ["Our DFT code projects the states on free atoms' orbitals, made orthogonal by Löwdin's method, and our own script averages over energy, so counts and shares are approximate.", "A shell's centre is the mean energy of the middle 80% of its filled states, over all its element's atoms, and its marks are the means around their 10% and 90% points. Its count includes its share of the bonds, so a formally empty shell has one too.", "What a shell has below the lowest energy that is counted, as in the 2s bands of N, O and F, is left out, so its count can be short.", "Energies are from the valence-band top, and states are counted down to −12 eV. A shell may have gaps between its marks, so its centre is a mean and needn't be a level. Weight in a distant band can pull a mark far out, and the centre too.", "The shares of the highest filled and the lowest empty state are means over any states that are degenerate with them. Those within 0.3 eV can differ, since a flatter band nearby can outweigh that state.", "The rest of the states lies in shells that aren't named, such as most elements' outer s, or in no orbital, as between the atoms. Most metals' empty p shells aren't projected on, so their neighbours' counts and shares take in part of that weight.", "The remaining notes are on the crystal's structure and ground state.", "In a crystal of molecules, the gap in r²SCAN+rVV10 was typically 35 to 45% narrower than by G₀W₀ in our tests."], "values": {"filled_shells": {"N 2p": {"electrons_per_atom": 2.3, "centre_eV": -6.61, "lower_mark_eV": -8.1, "upper_mark_eV": -4.5}, "H 1s": {"electrons_per_atom": 0.6, "centre_eV": -5.73, "lower_mark_eV": -9.4, "upper_mark_eV": -4.4}, "Pd 4d": {"electrons_per_atom": 8.8, "centre_eV": -1.45, "lower_mark_eV": -3.9, "upper_mark_eV": -0.1}, "C 2p": {"electrons_per_atom": 3.1, "centre_eV": -5.66, "lower_mark_eV": -8.1, "upper_mark_eV": -4.3}, "Cl 3p": {"electrons_per_atom": 5.5, "centre_eV": -1.94, "lower_mark_eV": -3.9, "upper_mark_eV": -0.4}}, "shares_within_0.3_eV_of_the_valence_band_top_percent": {"Pd 4d": 54, "Cl 3p": 44, "C 2p": 1, "the rest": 1}, "shares_within_0.3_eV_of_the_conduction_band_bottom_percent": {"Cl 3p": 48, "Pd 4d": 44, "H 1s": 1, "the rest": 6}, "shares_of_the_highest_filled_state_percent": {"Pd 4d": 52, "Cl 3p": 46, "the rest": 1}, "shares_of_the_lowest_empty_state_percent": {"Cl 3p": 46, "Pd 4d": 44, "H 1s": 1, "C 2p": 1, "the rest": 8}}, "structure": {"cell": {"a": 8.684, "c": 10.849}, "sites": [["N", "4d", 0, 0.5, 0.25], ["H", "16k", 0.0167, 0.67, 0.387], ["H", "16k", 0.0664, 0.6635, 0.1171], ["H", "16k", 0.119, 0.2914, 0.268], ["Pd", "2a", 0, 0, 0], ["C", "16k", 0.0727, 0.3794, 0.3288], ["Cl", "4e", 0, 0, 0.2128], ["Cl", "4f", 0.1896, 0.1896, 0]], "relaxed_in": "r²SCAN+rVV10", "starting_structure": "a measured one from the Crystallography Open Database"}, "ground_state": {"method": "r²SCAN+rVV10", "program": "our DFT code", "energy_above_hull_meV_per_atom": 102, "magnetic_order": "none"}, "notes_on_the_results": {"notes": ["The remaining notes are on the crystal's structure and ground state.", "Its volume ends 8% smaller than in the measured structure from which it began. The calculation leaves out thermal and zero-point expansion."]}, "run_times": {"this_property": ["Our DFT code, r²SCAN+rVV10 single point with density of states (78 atoms, 3×3×3 k-mesh, 245-point k-mesh for the density of states): 86 s on 16 vCPUs (Intel Xeon)."]}}